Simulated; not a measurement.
{"material": "amorphous SiO₂/largely crystalline HfO₂ with an oxide layer of W, at 10.9×10¹⁴ cations/cm²", "family": "thinner and thicker dipole layers between amorphous silica and largely crystalline hafnia", "design": {"dopant": "W", "codopant": null, "share": 50, "cations": 12}, "added_cations_1e14_per_cm2": {"W": 10.88}, "method": "Learned potentials made this structure. NEP89 quenched the two films, and PET-MAD relaxed them, and then, with every mass set to 25 u, melted the middle of the stack at 5000 K, held it at 3200 K for 4.5 ps, cooled it to 1400 K in 9 ps and then to 100 K, and relaxed it. r²SCAN at 500 eV (PAW, Γ point, dipole correction) then relaxed it for up to 12 steps, towards 0.12 eV/Å. Atoms tagged 0 stayed where the potentials put them, and those tagged 2 moved as one body. The undoped stacks' and crystalline oxides' values were calculated beforehand in the DFT code, with the same PAW files. A threshold shift is the vacuum step of a blank, which is the same stack with a layer of HfO₂, less this stack's. Each film's order is measured by the strongest Bragg peak of its outermost 12 cations, which is 1 in a perfect crystal. With only that many atoms, even a glass has a sizeable peak by chance. They are mostly atoms that are held during the melt, so either film can be less ordered nearer the layer. A cell counts only if a chain of bonds to oxygen joins the silica to the hafnia. By our own rule, a bond is within 1.25 times the sum of two covalent radii, or 3.1 Å for Ag, Cd, Hg, Tl, Pb, Bi and Po. This test wasn't applied to the blank's cells, or to those of the check against measurements. The blank's layer has as many cations as this one. What HSE06 adds to the blank is taken from a blank with eight.", "check_against_measurements": "At this dose the method failed its check. With La, Al and Y, mean shifts from the blank were 0.37 V off, where predicting no shift gives 0.29, though the three came out in the measured order. From the stack with no layer, which wasn't the check's zero, they were 0.20 V off. The measured values were interpolated or scaled from other doses, and the other elements and quantities are unchecked at this one. No measured shift was compared for W.", "limits": "There is no silicon channel, gate metal or fixed charge, and the layer was put at the interface by hand. The potentials have no explicit long-range electrostatics. PET-MAD's energies favour large dipoles more than r²SCAN's do, so it probably exaggerates differences between layers. The slab's free faces can set its gap. The melt's height is fixed by an assumed volume for each oxide, which the added thickness mostly repeats.", "zero_of_the_shifts": "The blank only adds HfO₂ to HfO₂, which should shift nothing, yet its vacuum step lies 0.41 ± 0.05 V from that of the stack with no layer, for an unknown cause. So the zero of these shifts is unsure by about that much, and those from the blank were mostly more negative than the measured ones. This layer's mean shift is negative from the blank and positive from the stack with no layer, so the calculation doesn't show which way it moves a threshold.", "threshold_shift_of_all_cells_V": {"mean": -0.392, "standard_error": 0.086, "cells": 108, "mean_from_the_stack_with_no_layer": 0.01}, "r2SCAN": {"vacuum_step_hafnia_less_silica_eV": -1.294, "slab_gap_eV": 2.627, "highest_filled_state_shares": {"O": 0.95, "Si": 0.0, "Hf": 0.05, "W": 0.0}, "lowest_empty_state_shares": {"O": 0.4, "Si": 0.01, "Hf": 0.01, "W": 0.58}, "threshold_shift_V": -0.059, "largest_force_left_eV_per_angstrom": 0.459, "dopants": {"W": {"effective_coordination_number": 4.29, "oxygen_bond_angstrom": 1.818, "share_of_its_oxygens_on_Si": 0.16, "share_of_its_oxygens_on_Hf": 0.51}}, "strongest_Bragg_peak_of_the_outermost": {"Hf": 1.0, "Si": 0.73}, "fewest_bonds_to_cut_to_part_the_films": 4, "Si_O_Si_bridges": 44, "oxygens_on_one_Si": 8, "O_O_bonds": 0}, "structure_from_the_learned_potentials": {"cell_angstrom": [10.5, 10.5, 33.0], "elements": "O O O O Si Si O Si Si Si Si O O Si O O O O Si O O O Si O O O Si Si O Si Si Si Si O O O O Si O O O Si O Si O O O O Si O O O O O O Si Si O Si O O O O O Si O O O O Si O O Hf O O O O O O O O O O O O O O Hf O Hf O Hf O O Hf O O O O O Hf Hf O Hf O O O O O Hf O Hf Hf Hf O Hf O Hf O Hf O O O O O O Hf Hf Hf O Hf O O O Hf Hf Hf O O O O Hf Hf O O O O O O O O W W W O O O O O O W O W W O W O O W O O O O O O O O O O O W O O O O O O W W O W O", "tags": "111001101011111101001001001001000101011101111011100000110100111010100101112111121122211222112212121121212222222112221212121211122212112121121112111111111111111111111111111111111111111111111111", "positions_angstrom": [[1.504, 4.069, 11.237], [4.141, 0.907, 16.142], [0.743, 2.564, 13.332], [1.158, 9.436, 7.368], [10.282, 9.322, 8.174], [6.628, 5.857, 12.424], [9.167, 0.879, 13.931], [3.871, 9.848, 6.682], [9.986, 1.692, 12.804], [7.702, 5.45, 6.634], [3.799, 0.222, 9.638], [4.793, 0.749, 13.502], [1.124, 6.564, 10.571], [9.131, 7.278, 13.632], [5.466, 3.756, 17.907], [7.78, 3.562, 10.198], [6.388, 6.367, 6.434], [1.235, 8.887, 11.897], [8.786, 3.986, 9.027], [4.925, 8.612, 6.512], [10.225, 4.543, 9.448], [4.45, 1.598, 9.004], [5.206, 7.167, 7.195], [10.394, 6.74, 12.822], [5.641, 7.363, 8.76], [8.546, 9.056, 5.594], [5.712, 0.501, 12.17], [4.771, 2.083, 7.49], [7.656, 3.997, 5.899], [1.16, 5.048, 9.99], [1.164, 9.407, 5.756], [3.706, 4.853, 8.09], [9.131, 0.048, 5.997], [4.903, 4.866, 9.19], [3.899, 6.18, 7.155], [6.394, 1.879, 11.666], [9.299, 10.493, 7.627], [7.456, 3.089, 11.691], [6.957, 10.143, 12.847], [4.861, 10.351, 10.903], [9.624, 7.906, 7.714], [1.188, 7.289, 12.028], [4.063, 6.631, 10.848], [8.149, 10.127, 13.975], [7.655, 10.047, 15.553], [0.422, 7.996, 5.348], [2.291, 0.191, 10.257], [6.611, 6.123, 10.833], [5.332, 6.265, 9.892], [3.931, 3.467, 7.259], [6.352, 2.299, 7.358], [4.395, 0.877, 6.447], [0.125, 0.099, 5.291], [2.744, 9.601, 5.497], [9.096, 8.87, 13.656], [0.93, 10.097, 10.882], [9.46, 7.758, 6.078], [2.514, 6.888, 12.871], [7.792, 2.586, 6.705], [8.871, 6.288, 5.858], [6.826, 4.267, 12.621], [8.911, 2.735, 12.253], [7.813, 6.735, 12.957], [8.246, 1.367, 5.715], [4.371, 1.677, 14.742], [8.867, 2.793, 7.916], [0.073, 0.731, 11.644], [2.251, 5.004, 8.789], [7.91, 5.144, 8.239], [3.845, 6.16, 12.391], [3.472, 9.816, 8.27], [10.473, 9.467, 9.745], [2.479, 0.978, 20.088], [8.337, 6.206, 21.158], [1.454, 9.488, 27.707], [3.575, 7.549, 22.129], [0.236, 4.26, 19.113], [8.759, 3.604, 20.691], [2.839, 5.945, 20.012], [6.697, 5.99, 27.709], [3.23, 9.434, 24.087], [0.063, 2.597, 23.786], [1.769, 7.738, 25.89], [9.512, 9.493, 27.657], [9.508, 5.997, 27.664], [4.282, 0.502, 21.272], [6.885, 4.256, 22.734], [5.549, 0.74, 27.278], [4.299, 4.247, 25.697], [8.141, 5.993, 26.187], [2.025, 10.029, 15.523], [4.776, 8.073, 23.652], [4.299, 0.74, 25.692], [7.024, 4.242, 25.894], [4.771, 3.997, 23.559], [7.023, 0.741, 25.893], [0.499, 6.206, 24.379], [4.255, 6.0, 27.655], [5.471, 6.006, 23.757], [1.186, 7.569, 15.047], [5.553, 4.242, 27.281], [3.849, 0.785, 23.379], [7.023, 7.742, 25.896], [0.971, 4.406, 23.837], [1.772, 0.74, 25.89], [9.551, 0.741, 25.703], [9.511, 2.491, 27.658], [6.698, 9.492, 27.709], [1.769, 4.244, 25.884], [2.887, 9.489, 26.173], [4.256, 9.492, 27.647], [0.297, 0.661, 23.338], [10.202, 5.263, 20.787], [0.306, 0.74, 27.284], [9.55, 4.244, 25.704], [5.548, 7.741, 27.282], [6.259, 7.687, 22.162], [0.307, 4.24, 27.285], [8.287, 9.445, 24.091], [0.304, 7.738, 27.288], [0.577, 9.35, 23.998], [1.453, 5.986, 27.708], [7.802, 2.218, 24.148], [1.454, 2.493, 27.701], [6.045, 4.982, 20.272], [3.055, 2.658, 24.062], [7.262, 0.407, 23.295], [2.889, 5.991, 26.176], [8.139, 9.492, 26.186], [4.256, 2.492, 27.646], [8.767, 3.065, 22.677], [6.697, 2.491, 27.705], [9.476, 8.645, 21.819], [1.268, 9.518, 20.243], [8.141, 2.491, 26.184], [10.024, 7.774, 23.698], [2.888, 2.493, 26.171], [9.129, 1.022, 22.287], [1.406, 4.465, 21.782], [9.551, 7.738, 25.703], [9.719, 4.777, 22.758], [7.302, 3.766, 19.35], [4.21, 4.485, 19.678], [4.298, 7.74, 25.694], [7.249, 8.008, 17.454], [0.926, 6.915, 21.83], [5.57, 2.778, 15.133], [8.561, 2.727, 18.152], [9.046, 9.393, 19.154], [3.166, 1.98, 11.719], [6.81, 5.4, 15.776], [2.399, 3.151, 12.647], [5.671, 0.386, 19.979], [5.447, 4.291, 16.177], [5.266, 6.405, 13.136], [3.204, 2.788, 19.726], [1.892, 0.469, 18.038], [5.54, 8.741, 19.636], [5.557, 9.913, 23.565], [4.019, 4.579, 21.745], [8.3, 9.944, 17.339], [8.168, 6.53, 23.901], [5.569, 7.916, 18.074], [7.105, 6.135, 22.504], [10.413, 6.986, 19.489], [0.688, 7.609, 16.662], [2.876, 5.469, 23.739], [4.138, 0.232, 18.86], [8.766, 5.403, 16.432], [1.963, 0.881, 22.235], [8.048, 5.275, 18.094], [3.626, 4.569, 12.615], [2.073, 8.312, 17.583], [9.0, 6.742, 15.157], [6.889, 0.094, 18.282], [3.123, 2.603, 14.324], [5.417, 2.071, 23.213], [6.11, 2.126, 19.857], [6.851, 10.462, 21.271], [9.779, 8.703, 16.773], [2.975, 10.124, 16.935], [3.962, 5.026, 15.818], [0.041, 5.902, 17.008], [9.068, 3.893, 15.744], [4.513, 8.829, 16.936], [0.823, 2.688, 16.985], [9.474, 0.693, 17.35], [10.378, 2.624, 18.405], [10.249, 8.618, 20.224], [4.932, 6.276, 18.192], [2.608, 6.064, 21.824], [0.52, 1.64, 19.789]]}, "structure_after_r2SCAN": {"cell_angstrom": [10.5, 10.5, 33.0], "elements": "O O O O Si Si O Si Si Si Si O O Si O O O O Si O O O Si O O O Si Si O Si Si Si Si O O O O Si O O O Si O Si O O O O Si O O O O O O Si Si O Si O O O O O Si O O O O Si O O Hf O O O O O O O O O O O O O O Hf O Hf O Hf O O Hf O O O O O Hf Hf O Hf O O O O O Hf O Hf Hf Hf O Hf O Hf O Hf O O O O O O Hf Hf Hf O Hf O O O Hf Hf Hf O O O O Hf Hf O O O O O O O O W W W O O O O O O W O W W O W O O W O O O O O O O O O O O W O O O O O O W W O W O", "tags": "111001101011111101001001001001000101011101111011100000110100111010100101112111121122211222112212121121212222222112221212121211122212112121121112111111111111111111111111111111111111111111111111", "positions_angstrom": [[1.538, 4.01, 11.234], [4.335, 0.869, 16.122], [0.802, 2.488, 13.336], [1.158, 9.436, 7.368], [10.282, 9.322, 8.174], [6.751, 5.774, 12.375], [9.167, 0.786, 13.828], [3.871, 9.848, 6.682], [10.024, 1.662, 12.776], [7.702, 5.45, 6.634], [3.821, 0.216, 9.631], [4.878, 0.729, 13.472], [1.225, 6.529, 10.647], [9.276, 7.186, 13.596], [5.751, 3.724, 17.859], [7.794, 3.519, 10.182], [6.388, 6.367, 6.434], [1.276, 8.896, 11.895], [8.786, 3.986, 9.027], [4.925, 8.612, 6.512], [10.222, 4.564, 9.476], [4.45, 1.598, 9.004], [5.206, 7.167, 7.195], [10.659, 6.703, 12.98], [5.641, 7.363, 8.76], [8.546, 9.056, 5.594], [5.767, 0.421, 12.138], [4.771, 2.083, 7.49], [7.656, 3.997, 5.899], [1.182, 5.028, 10.018], [1.164, 9.407, 5.756], [3.706, 4.853, 8.09], [9.131, 0.048, 5.997], [4.929, 4.858, 9.166], [3.899, 6.18, 7.155], [6.51, 1.76, 11.631], [9.299, 10.493, 7.627], [7.505, 3.017, 11.67], [6.97, 9.998, 12.792], [4.888, 10.312, 10.874], [9.624, 7.906, 7.714], [1.349, 7.304, 12.077], [4.159, 6.578, 10.877], [8.208, 9.987, 13.863], [7.781, 9.769, 15.439], [0.422, 7.996, 5.348], [2.327, 0.203, 10.27], [6.698, 6.101, 10.794], [5.396, 6.237, 9.883], [3.931, 3.467, 7.259], [6.352, 2.299, 7.358], [4.395, 0.877, 6.447], [0.125, 0.099, 5.291], [2.744, 9.601, 5.497], [9.164, 8.769, 13.431], [0.964, 10.09, 10.866], [9.46, 7.758, 6.078], [2.728, 7.057, 12.894], [7.792, 2.586, 6.705], [8.871, 6.288, 5.858], [6.799, 4.172, 12.561], [8.974, 2.745, 12.248], [8.079, 6.456, 12.866], [8.246, 1.367, 5.715], [4.488, 1.658, 14.722], [8.867, 2.793, 7.916], [0.102, 0.738, 11.588], [2.251, 5.004, 8.789], [7.91, 5.144, 8.239], [3.972, 6.178, 12.439], [3.472, 9.816, 8.27], [10.504, 9.45, 9.739], [2.94, 1.069, 20.114], [8.555, 6.498, 21.155], [1.829, 9.802, 27.752], [3.842, 7.817, 22.204], [0.834, 4.656, 19.303], [9.13, 3.867, 20.673], [3.234, 6.177, 20.039], [7.072, 6.304, 27.755], [3.578, 9.737, 24.126], [0.422, 2.92, 23.733], [2.144, 8.052, 25.935], [9.887, 9.807, 27.702], [9.883, 6.311, 27.71], [4.709, 0.583, 21.285], [7.219, 4.565, 22.794], [5.924, 1.054, 27.323], [4.674, 4.561, 25.742], [8.516, 6.307, 26.233], [2.266, 9.86, 15.632], [5.086, 8.364, 23.693], [4.674, 1.054, 25.737], [7.4, 4.556, 25.939], [5.093, 4.275, 23.579], [7.399, 1.055, 25.939], [0.847, 6.645, 24.273], [4.63, 6.314, 27.7], [5.795, 6.284, 23.799], [1.568, 7.282, 15.376], [5.928, 4.556, 27.327], [4.247, 1.063, 23.415], [7.398, 8.056, 25.941], [1.232, 4.795, 23.933], [2.147, 1.054, 25.935], [9.926, 1.056, 25.749], [9.886, 2.805, 27.704], [7.073, 9.806, 27.755], [2.144, 4.558, 25.929], [3.262, 9.803, 26.219], [4.631, 9.807, 27.692], [0.682, 1.019, 23.23], [10.453, 5.624, 20.834], [0.681, 1.054, 27.33], [9.925, 4.558, 25.75], [5.924, 8.055, 27.327], [6.597, 7.972, 22.262], [0.682, 4.555, 27.33], [8.654, 9.743, 24.122], [0.679, 8.053, 27.333], [0.919, 9.742, 23.97], [1.828, 6.3, 27.753], [8.183, 2.509, 24.182], [1.829, 2.808, 27.746], [6.425, 4.76, 20.256], [3.474, 2.917, 24.11], [7.614, 0.696, 23.316], [3.264, 6.306, 26.222], [8.514, 9.806, 26.231], [4.631, 2.806, 27.691], [9.086, 3.378, 22.684], [7.073, 2.805, 27.751], [9.8, 8.958, 21.743], [1.694, 9.704, 20.312], [8.516, 2.805, 26.229], [10.306, 8.213, 23.71], [3.263, 2.807, 26.217], [9.448, 1.337, 22.258], [1.684, 4.81, 21.886], [9.926, 8.052, 25.749], [9.978, 5.114, 22.799], [7.697, 3.657, 19.284], [4.577, 4.614, 19.7], [4.673, 8.054, 25.739], [7.582, 7.868, 17.435], [1.212, 7.23, 21.626], [5.664, 2.782, 15.075], [9.276, 2.791, 18.23], [9.588, 9.731, 19.018], [3.283, 2.039, 11.709], [6.912, 5.405, 15.741], [2.45, 3.138, 12.673], [6.069, 0.291, 19.982], [5.571, 4.278, 16.157], [5.431, 6.369, 13.13], [3.633, 2.893, 19.754], [2.203, 0.516, 18.073], [5.966, 8.72, 19.688], [5.927, 10.188, 23.645], [4.346, 4.861, 21.772], [8.611, 9.923, 17.156], [8.531, 6.858, 23.989], [5.931, 7.915, 18.098], [7.458, 6.433, 22.622], [10.647, 7.245, 19.323], [0.94, 7.509, 16.921], [3.197, 5.721, 23.779], [4.486, 0.197, 18.899], [8.882, 5.393, 16.37], [2.418, 1.16, 22.232], [8.178, 5.191, 18.03], [3.595, 4.626, 12.73], [2.327, 8.297, 17.79], [9.108, 6.786, 15.15], [7.202, -0.056, 18.192], [3.194, 2.533, 14.32], [5.809, 2.341, 23.156], [6.612, 1.973, 19.678], [7.23, 10.528, 21.326], [10.103, 8.692, 16.726], [3.245, 10.078, 17.007], [4.057, 5.015, 15.964], [0.103, 5.814, 17.056], [9.174, 3.91, 15.622], [4.811, 8.794, 16.989], [1.467, 2.911, 17.221], [9.496, 0.797, 16.782], [11.021, 3.0, 18.631], [10.648, 8.864, 20.182], [5.268, 6.293, 18.284], [2.921, 6.317, 21.812], [1.0, 1.852, 19.941]]}, "notes_on_the_results": {"note": "This is one small cell. Its step scatters from cell to cell by 0.6 to 1.2 V, depending on the layer, so only the mean of many is a prediction. A state's shares are as the DFT code divides it among the atoms, and another division would give other shares. In 25 of the 108 cells in the mean, cutting 3 bonds or fewer would part the two films. The other 83 have a mean shift of −0.36 ± 0.10 V."}, "run_times": ["melt and quench of 2 cells with the learned potential PET-MAD, 64 runs (192 atoms): 2,823 to 6,207 s each on 4 vCPUs (AMD EPYC, Intel Xeon).", "r²SCAN relaxation, 128 runs (192 atoms): 179 to 1,510 s each on 16 vCPUs (AMD EPYC, Intel Xeon).", "HSE06 single point, 4 runs (192 atoms): 663 to 1,367 s each on 16 vCPUs (AMD EPYC, Intel Xeon)."]}